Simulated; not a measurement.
{"formula": "LaYMgIn", "space_group": "F-43m", "property": "Bader charges", "method": {"name": "r²SCAN, with Bader's analysis of the density", "program": "our DFT code", "known_error": "In our tests on over 100 crystals, our DFT code's and VASP's mean charges of an element differed by 0.01 e in the median, and by about 0.3 e at most, in perchlorates, where our DFT code's match a calculation with all the electrons."}, "notes": ["A Bader charge is not an oxidation state: in a salt it's usually smaller, and in an alloy it also counts how the atoms share the space.", "Our own script averages the atoms' charges, and gives any maximum of the density on a bond between two like atoms of a non-metal or metalloid to those atoms.", "Electrons between the atoms, as in an electride, count as an atom's unless the density has a maximum there."], "structure": {"cell": {"a": 7.727}, "sites": [["La", "4a", 0, 0, 0], ["Y", "4b", 0.5, 0.5, 0.5], ["Mg", "4c", 0.25, 0.25, 0.25], ["In", "4d", 0.75, 0.75, 0.75]], "relaxed_in": "r²SCAN", "starting_structure": "a calculated one from the Alexandria database"}, "values": {"mean_charges_e": {"La": 0.94, "Y": 1.28, "Mg": -0.18, "In": -2.05}, "mean_basin_volumes_Å3": {"La": 27.9, "Y": 21.2, "Mg": 24.0, "In": 42.2}}, "ground_state": {"method": "r²SCAN", "program": "our DFT code", "energy_above_hull_meV_per_atom": 13, "magnetic_order": "none"}, "run_times": {"this_property": ["Our DFT code, r²SCAN single point with Bader charges (4 atoms, 12×12×12 k-mesh): 13 s on 4 vCPUs (AMD EPYC)."]}}